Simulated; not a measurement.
{"formula": "LiAg2Al", "space_group": "Fm-3m", "property": "optical response and colour of a metal", "method": {"name": "r²SCAN", "program": "dft", "known_error": "In our tests on 21 metals, its reflectance near 633 nm missed the measured one by 4 percentage points in the median, but by 19 to 28 in copper, TiN and AuAl₂, and in an earlier test by 38 in VN."}, "notes": ["The spectrum is that of independent particles, without local fields or spin–orbit coupling. The free electrons' damping isn't calculated, but taken as 0.1 eV. The transitions between bands are smeared by 0.1 eV, and their lifetimes, which would smooth peaks and dips, are left out.", "A reflectance is a flat surface's at normal incidence, and the colour is that of its mirror reflection in daylight. They and ε are means over polarisations. The film is free-standing and has that mean ε, and the sunlight is AM1.5G. The sphere is far smaller than the wavelength, and a value for a range is a mean over photon energy. The dip is the lowest clear local minimum from 390 to 750 nm, and its place is only rough.", "r²SCAN puts the filled d bands of Ag too high, so any transitions from them begin too low, in a true metal by some tenths of an eV.", "The lowest plasmon is taken as the first energy at which ε₁ rises through zero with an ε₂ under 2, or under 5 if that zero is sharp. The strongest peak of energy loss can lie far higher. Over 8 eV ε₁ often grazes zero, so the plasmon can be many eV wide, and another zero could have counted. Its energy hasn't been tested against measurement."], "structure": {"cell": {"a": 6.285}, "sites": [["Li", "4a", 0, 0, 0], ["Ag", "8c", 0.25, 0.25, 0.25], ["Al", "4b", 0.5, 0.5, 0.5]], "relaxed_in": "r²SCAN", "starting_structure": "a measured one from the Crystallography Open Database"}, "values": {"unscreened_plasma_energy_of_free_electrons_eV": 8.56, "lowest_plasmon_eV": 8.13, "interband_onset_eV": null, "reflectance_percent": {"450 nm": 30, "550 nm": 77, "633 nm": 92, "650 nm": 93}, "permittivity_at_633_nm": {"ε1": -13, "ε2": 2.1}, "dip_in_reflectance": {"wavelength_nm": 440, "reflectance_percent": 29}, "interband_ε2": {"0.5 eV": 48, "0.75 eV": 18, "1 eV": 6.0, "1.25 eV": 2.9, "1.5 eV": 1.6, "2 eV": 1.3, "3 eV": 11, "5 eV": 3.7}, "plasmonic_quality_−ε1/ε2_at_633_nm": 6.2, "colour_CIELAB": {"L*": 90, "a*": 1, "b*": 41, "C*": 41}, "sunlight_absorbed_by_an_opaque_piece_percent": 18, "daylight_through_a_10_nm_film_percent": 62, "absorption_of_a_small_sphere_in_water_um2_per_um3": {"400 to 700 nm": 32, "700 to 1350 nm": 0.71}, "mean_interband_ε2_from_800_to_2500_nm": 13}, "ground_state": {"method": "r²SCAN", "program": "dft", "energy_above_hull_meV_per_atom": 0, "magnetic_order": "none"}, "notes_on_the_results": {"notes": ["The mean ε₁ first rises through zero at 2.72 eV, but with an ε₂ of 4.9 that is too damped to count as a plasmon. With such a loss a zero counts only if its width is under a fifth of its energy, and this one's width is 0.64 eV. The lowest zero that is sharp, or has little loss, is the plasmon at 8.13 eV.", "Up to 8 eV, the mean ε₂ of the transitions between bands has local peaks of 47 at 0.5 eV, 14 at 3.2 eV and 4.7 at 5.5 eV. It is already over 1 at 0.3 eV, the lowest energy that is looked at, so no onset is given. A clear window, in which it stays under 1 just above the plasmon, is looked for only where the plasmon lies under 5 eV.", "Between 0.5 and 5 eV, a small sphere of it in water absorbs with its most prominent peak at 2.45 eV, where its cross-section for each volume is 73 μm² per μm³ and ε is −3.8 + 3.6i. By 5 eV that cross-section has risen further, to 104. The sphere's plasmon needs ε₁ near −3.5 and a small ε₂."]}, "run_times": {"this_property": ["r²SCAN single point with independent-particle optics (4 atoms, 1,024 k-points, 20 empty bands): 23 s on 4 vCPUs (AMD EPYC)."]}}